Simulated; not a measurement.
{"material": "amorphous Hf₇₁La₂₃Al₆ oxynitride with 36% N", "family": "amorphous high-κ oxides", "design": {"base": "Hf", "second": "Al", "second_percent": 6, "third": "La", "third_percent": 23, "fourth": null, "fourth_percent": 0, "nitrogen": 36}, "nominal_atomic_percent": {"Al": 2.33, "Hf": 27.6, "La": 8.94, "N": 22.0, "O": 39.12}, "method": "The learned potential PET-MAD-S 1.6 cooled 6 melts of about 100 atoms (starting temperature 4400 to 4500 K) at 96 to 290 K/ps, with its pressure corrected to DFT's, to 45% of their starting temperature, and then to 300 K in a few ps. r²SCAN+rVV10 then relaxed each glass's atoms and volume at 0 K. Springs kept the hot anions from pairing. So fast a quench leaves more disorder than a real glass has, and the composition may really crystallise or unmix. VASP then calculated the cells in r²SCAN+rVV10 at one k-point, without spin. A learned potential proposes how the ions follow a strain or a field, and directions in which it slides are pinned. That can leave one cell's modulus a fifth too high. The moduli are Voigt's averages, an upper bound. Neighbours are counted within 1.32 times the cation's usual distance to its three nearest anions, and their means are over the cations. The mean bond length averages each kind of bond's median. The formation energy is from the elements' crystals and molecules, with no correction. The electrons' responses are plain r²SCAN's. The spectrum is of independent electrons on a finer mesh, with the empty bands raised by HSE06's shift. Tauc's line is fitted where α is 30,000 to 200,000 per cm, and no gap is given where it ends well below the cells' lowest transitions. The index is at 633 nm, from ε∞ in a finite field, with that spectrum's dispersion.", "check_against_measurements": {"summary": "Against measurements on dense films and bulk glasses of oxides and oxynitrides, this method's mean error, and its root-mean-square error in a change, were: density 1% low and 5% (45 cases); Young's modulus 18% low and 21% (29 cases); index 1% high and 3% (34 cases); dielectric constant κ 3% low and 37% (76 cases); Tauc gap 13% low and 23% (31 cases, and 1 with no value). Over amorphous materials of all sorts, they were 1% high and 2% for 50 bond lengths, and 1% high and 13% for 53 coordination numbers. No formation energy or thermal conductivity was compared.", "properties": {"density": {"bar": "met", "least_change_taken_as_resolved": "12%"}, "Young's modulus": {"bar": "missed, with an error in a change of 21% (23% among films), against a bar of 11% and 64% for predicting no change", "least_change_taken_as_resolved": "26%"}, "refractive index": {"bar": "missed, with an error in a change of 4.1% among films, against a bar of 3.5% and 19% for predicting no change", "least_change_taken_as_resolved": "7%"}, "dielectric constant κ": {"bar": "missed, with an error in a change of 37% (45% among films), against a bar of 15% and 90% for predicting no change", "least_change_taken_as_resolved": "57%"}, "Tauc gap": {"bar": "missed, with an error in a change of 23%, against a bar of 9% and 39% for predicting no change", "least_change_taken_as_resolved": "26%"}, "mean bond length": {"bar": "missed, with an error in a change of 2.7% among films, against a bar of 2% and 22% for predicting no change", "least_change_taken_as_resolved": "4%"}, "mean coordination number": {"bar": "missed, with an error in a change of 13% (15% among films), against a bar of 10% and 69% for predicting no change", "least_change_taken_as_resolved": "17%"}}}, "density_g_per_cm3": {"mean": 8.548, "standard_error": 0.029, "cells": 6}, "youngs_modulus_gpa": {"mean": 131.696, "standard_error": 3.052, "cells": 6}, "refractive_index": {"mean": 2.311, "standard_error": 0.004, "cells": 4}, "static_dielectric_constant": {"mean": 22.686, "standard_error": 0.426, "cells": 4}, "tauc_gap_ev": {"mean": 3.586, "standard_error": 0.07, "cells": 4}, "mean_coordination": {"mean": 5.919, "standard_error": 0.047, "cells": 6}, "mean_bond_length_angstrom": {"mean": 2.218, "standard_error": 0.005, "cells": 6}, "formation_energy_ev_per_atom": {"mean": -2.95, "standard_error": 0.009, "cells": 6}, "neighbours": {"Al": {"N": {"number": 1.643, "median_distance_angstrom": 1.87}, "O": {"number": 2.714, "median_distance_angstrom": 1.822}}, "Hf": {"N": {"number": 2.416, "median_distance_angstrom": 2.125}, "O": {"number": 3.295, "median_distance_angstrom": 2.109}}, "La": {"N": {"number": 2.093, "median_distance_angstrom": 2.591}, "O": {"number": 4.87, "median_distance_angstrom": 2.513}}, "N": {"Al": {"number": 0.174, "median_distance_angstrom": 1.87}, "Hf": {"number": 3.038, "median_distance_angstrom": 2.125}, "La": {"number": 0.856, "median_distance_angstrom": 2.591}}, "O": {"Al": {"number": 0.161, "median_distance_angstrom": 1.822}, "Hf": {"number": 2.318, "median_distance_angstrom": 2.109}, "La": {"number": 1.114, "median_distance_angstrom": 2.513}}}, "spectrum": {"note": "Near and below the gap it includes the defect states that so fast a quench leaves.", "photon_energy_ev": [2.6, 3.1, 3.6, 4.1, 4.6, 5.1, 5.6, 6.1, 6.6], "epsilon_2": [0.0, 0.0, 0.014, 0.505, 1.717, 3.151, 4.161, 4.744, 5.112]}, "notes_on_the_results": {"remarks": ["1 of the 6 melts showed Bragg peaks at first, and ended amorphous only when cooled again, faster.", "HSE06's highest filled and lowest empty levels at Γ, which may be a defect's, lie 3.70, 3.39, 3.62, 3.67 eV apart in the cells. It puts the six levels on each side of the gap 0.82 eV further apart, on average, than r²SCAN does.", "Tauc's line is fitted to the cells' mean r²SCAN spectrum of independent electrons, raised by that much, where α is 30,000 to 200,000 cm⁻¹. α first reaches 10,000 cm⁻¹ at 3.85 eV and 100,000 cm⁻¹ at 4.45 eV.", "The cells' own indices are 2.305, 2.312, 2.307, 2.322, and those cells' mean density is 8.537 g/cm³."]}, "run_times": ["melt and quench on the learned potential PET-MAD-S 1.6 (with VASP's single points, to correct its pressure), 6 runs (98 to 103 atoms): 3,793 to 6,126 s each on 4 vCPUs (AMD EPYC, Intel Xeon).", "r²SCAN+rVV10 relaxation in VASP, 6 runs (98 to 103 atoms): 527 to 1,661 s each on 16 vCPUs (AMD EPYC, Intel Xeon).", "r²SCAN response to a field in VASP, 4 runs (98 to 103 atoms): 1,988 to 3,196 s each on 16 vCPUs (AMD EPYC, Intel Xeon).", "r²SCAN+rVV10 force constants in VASP, 4 runs (98 to 103 atoms): 660 to 1,588 s each on 16 vCPUs (AMD EPYC).", "r²SCAN+rVV10 elastic constants in VASP, 6 runs (98 to 103 atoms): 1,283 to 2,270 s each on 16 vCPUs (AMD EPYC, Intel Xeon).", "HSE06 levels in VASP, 4 runs (98 to 103 atoms): 335 to 883 s each on 16 vCPUs (AMD EPYC, Intel Xeon).", "r²SCAN optical spectrum in VASP, 4 runs (98 to 103 atoms): 786 to 1,703 s each on 16 vCPUs (AMD EPYC, Intel Xeon).", "r²SCAN response to a field in VASP (again, by damped steps, as the Born charges had missed their sum rule) (103 atoms): 3,430 s on 16 vCPUs (AMD EPYC)."]}